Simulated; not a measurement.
{"formula": "Rb3LaNp2Te6", "space_group": "C2/m", "property": "magnetic ground state among collinear orders", "method": {"name": "r²SCAN+rVV10", "program": "dft", "known_error": "On compounds of Ce, Yb and the actinides in our tests, it told rightly whether a magnet has a net moment or is an antiferromagnet in 29 of 41, and gave moments to 30 of 43 that have no magnetic order."}, "notes": ["The moments are spins alone, and a site's is that within a sphere whose radius is about 0.4 of its atom's shortest bond.", "A label such as Te1 counts that element's sites, in the structure's order.", "A partly filled 5f shell has several states in r²SCAN, and a calculation can end in one that is up to 0.1 eV per atom above the lowest, with another gap and another ranking of the magnetic orders.", "The moments on neptunium are the spins alone, without the orbital moment, which opposes the spin and is usually as large or larger. The real moments on neptunium, and their order, may be quite different, or they may vanish.", "Spin–orbit coupling, which is left out, splits the 5f bands of neptunium, and may change the band gap markedly.", "With moments on an open 5f shell, the gap in r²SCAN+rVV10 was typically one to two thirds of HSE06's in our tests, both without spin–orbit coupling, which may narrow them."], "caution": "Some of these results are doubtful; see the notes after them.", "values": {"magnetic_order": "ferromagnetic", "kind_of_order_is_decided_in_this_method": false, "net_moment_μB_per_formula_unit": 8.0, "magnetisation_T": 0.2, "site_moments_μB": {"Np": 3.86, "Te1": -0.03, "Te2": -0.03}, "list_of_orders": [{"order": "spins opposed in half of the Np–Np pairs at 4.64 Å, none at 4.66 Å and half at 8.83 Å", "energy_meV_per_magnetic_atom": -16.3}, {"order": "spins opposed in none of the Np–Np pairs at 4.64 Å, all at 4.66 Å and none at 8.83 Å", "energy_meV_per_magnetic_atom": -15.6}, {"order": "spins opposed in none of the Np–Np pairs at 4.64 Å, all at 4.66 Å and all at 8.83 Å", "energy_meV_per_magnetic_atom": -14.7}, {"order": "spins opposed in half of the Np–Np pairs at 4.64 Å, all at 4.66 Å and half at 8.83 Å", "energy_meV_per_magnetic_atom": -14.5}, {"order": "parallel spins", "energy_meV_per_magnetic_atom": 0}, {"order": "spins opposed in all of the Np–Np pairs at 4.64 Å, none at 4.66 Å and none at 8.83 Å", "energy_meV_per_magnetic_atom": 200}]}, "structure": {"cell": {"a": 8.038, "b": 13.952, "c": 8.845, "beta": 107.77}, "sites": [["Rb", "2a", 0, 0, 0], ["Rb", "4g", 0, 0.335, 0], ["La", "2d", 0, 0.5, 0.5], ["Np", "4h", 0, 0.1669, 0.5], ["Te", "4i", 0.2301, 0, 0.707], ["Te", "8j", 0.2385, 0.3311, 0.708]], "relaxed_in": "r²SCAN+rVV10", "starting_structure": "a calculated one from the Alexandria database"}, "ground_state": {"method": "r²SCAN+rVV10", "program": "dft", "energy_above_hull_meV_per_atom": 1}, "notes_on_the_results": {"notes": ["By their coarse meshes of k-points, the list's energies can be several meV off.", "The magnetic order is undecided, since the states that were compared may fill their orbitals differently. The values are for the one that ends lowest.", "This is the lowest state found from ten collinear starts. The list's distances and energies, per Np, are from rougher runs with fewer k-points, on the structure relaxed from parallel spins. With the two compared states relaxed and with the full k-points, the best other state (spins opposed in none of the pairs at 4.64 Å, all at 4.66 Å and none at 8.83 Å) lies 2.4 meV per Np higher. The gap depends on the magnetic order: on the k-points of the final runs in r²SCAN+rVV10, an order with opposed spins at +2.4 meV per Np has a gap about 0.3 eV wider than the given order's. The list leaves out further states, from −0.1 up.", "The rougher runs and the final ones disagree by far more than their k-points explain, so they probably reached different fillings of the orbitals. So the differences from parallel spins in the list aren't couplings of the spins, and the order is in doubt.", "Its bands and formation energy have no values with spin–orbit coupling, since the further runs for that didn't find the crystal's gap again, even without the coupling.", "The sizes of their spin moments in μB with the coupling, and in brackets without it, are: Np 3.72 (3.84), net 7.75 (8.00) per formula unit."]}}